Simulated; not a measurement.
{"formula": "HfSiO4", "space_group": "I4_1/amd", "property": "a calculation that gave no result", "of": {"calculation": "a search for hops in a learned potential", "settings": {"ion": "Hf", "by": "interstitial"}}, "method": {"name": "a search for hops in a learned potential, for the crystal as relaxed in r²SCAN", "program": "UPET 0.3.1, and the DFT code"}, "notes": ["The remaining notes are on the crystal's structure and ground state.", "The gap in r²SCAN is typically 20 to 30% too narrow, by our tests."], "structure": {"origin_choice": 2, "cell": {"a": 6.582, "c": 5.971}, "sites": [["Hf", "4a", 0, 0.75, 0.125], ["Si", "4b", 0, 0.25, 0.375], ["O", "16h", 0, 0.0654, 0.1949]], "relaxed_in": "r²SCAN", "starting_structure": "a measured one from the Crystallography Open Database"}, "ground_state": {"method": "r²SCAN", "program": "dft", "energy_above_hull_meV_per_atom": 0, "magnetic_order": "none"}, "notes_on_the_results": {"notes": ["No barrier is given for interstitial Hf, since the search in the learned potential failed to reach the saddle of a hop that may decide the barrier, and a second search, in PET-OMat, gave no sound path either. So DFT had no sound path to calculate. The search ran in the learned potential PET-MAD, in a supercell of 48 atoms that repeats every 8.9 Å, with the crystal's lattice held. The interstitial and its saddles were then relaxed again in a cell of 288 atoms (15.1 Å), whose energies are given. The potential has no notion of charge. The interstitial is at (0.24, 0.01, 0.60), with 6 O at 2.12 to 2.47 Å and 2 Si at 2.55 to 2.77 Å. Energies are counted from the interstitial's lowest form. The lowest hops are one of 1.50 Å, with its saddle at 0.03 eV (0.28 in the smaller cell); one in which 2 atoms move together, by 2.79 and 2.32 Å, at 0.24 eV (1.52 in the smaller cell); one in which 2 atoms move together, by 2.32 and 2.32 Å, at 0.25 eV (1.52 in the smaller cell); one of 3.29 Å, at 3.51 eV (2.87 in the smaller cell); one of 3.59 Å, at 3.52 eV (2.91 in the smaller cell). Of 26 candidate hops, 8 were followed to a saddle, and 3 of those proved to be several hops in a row. As the potential relaxes them, without DFT, the hops that it followed to a saddle cross the crystal along c at 0.03 eV, which fails a check and may be far off. That figure doesn't count as a value. Halfway along, and roughly relaxed by the potential in the smaller cell, one hop whose saddle wasn't reached lies at 0.52 eV. The search broke down there, so that is no result. Every barrier, place, length and energy here, but the perfect crystal's, comes from structures that the learned potential relaxed and DFT didn't. Fixed settings of the search for hops, unless a run says otherwise: BFGS relaxes the defect's forms to 0.015 eV/Å or for 150 steps, whichever comes first. A band starts with 5 to 9 images between its ends, and has springs of 1 eV/Å² and the improved tangent. FIRE moves it to 0.3 eV/Å or for 25 steps, and then, with its top image climbing and looser limits for the others, to 0.04 eV/Å or for 80 steps. A band that passes a resting place is split there. A top image that hasn't settled is then moved on its own, by BFGS. A hop is given up if its ends relax to other places, if over 0.12 eV/Å is left on its top image, or if an atom jumps over 2.2 Å between images. In a larger cell BFGS relaxes each form and saddle to 0.01 eV/Å or for 110 steps, with a saddle kept from moving along its band. Any band still running 120 minutes into the search is stopped, and so is any relaxation at 180 minutes. Within one search, any second potential only recalculates the energies, with no atom moved, and its figures aren't given here."]}, "run_times": {"this_calculation": ["The learned potential PET-MAD, relaxations and nudged elastic bands for an interstitial's hops (49 atoms, at least 8 paths, minima and saddles relaxed again with 289 atoms): 42 min on 16 vCPUs (AMD EPYC).", "The learned potential PET-OMat, relaxations and nudged elastic bands for an interstitial's hops (49 atoms, at least 8 paths, minima and saddles relaxed again with 289 atoms): 44 min on 16 vCPUs (AMD EPYC).", "Together these used 23 vCPU-hours."]}}